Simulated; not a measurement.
{"formula": "C18H26MgN8O10S2", "space_group": "P-1", "property": "refractive index and optical absorption", "method": {"name": "r²SCAN+rVV10 by independent particles, moved to HSE06's gap, without excitons, local fields, phonons or spin–orbit coupling", "program": "dft", "known_error": "In our tests on three crystals of molecules or rare-gas atoms the refractive index was 6 to 9% too high, partly because their relaxed cells are denser than the measured ones."}, "notes": ["Local fields, which are strong in a molecule or a molecular ion, would lower the index most along its bonds, and can halve the birefringence, though they hardly changed a carbonate's.", "The onsets rest on HSE06's gap, which is too narrow in such crystals, and leave out excitons, which lower a real edge and so take back much of that error, or reverse it. In our two tests, that gap lay 0.3 and 0.4 eV above the measured edge of absorption.", "Coordinates of k are in the reciprocal axes of the conventional cell.", "The remaining notes are on the crystal's structure and ground state.", "In a crystal of molecules, the gap in r²SCAN+rVV10 was typically 35 to 45% narrower than by G₀W₀ in our tests."], "structure": {"cell": {"a": 6.712, "b": 7.385, "c": 13.131, "alpha": 90.93, "beta": 96.84, "gamma": 101.8}, "sites": [["Mg", "1a", 0, 0, 0], ["C", "2i", 0.0464, 0.4802, 0.7267], ["C", "2i", 0.1722, 0.8728, 0.4063], ["C", "2i", 0.1954, 0.6921, 0.4219], ["C", "2i", 0.2311, 1.0029, 0.4877], ["C", "2i", 0.2835, 0.6415, 0.5158], ["C", "2i", 0.3154, 0.954, 0.5823], ["C", "2i", 0.3445, 0.7744, 0.5953], ["C", "2i", 0.412, 0.4654, 0.8365], ["C", "2i", 0.4254, 0.6511, 0.1424], ["O", "2i", 0.062, 0.2759, 0.9733], ["O", "2i", 0.2247, 0.9427, 0.9144], ["O", "2i", 0.224, 0.0523, 0.1248], ["O", "2i", 0.259, 0.5725, 0.0921], ["O", "2i", 0.47, 0.8167, 0.1766], ["N", "2i", 0.054, 0.6396, 0.7768], ["N", "2i", 0.1135, 0.2992, 0.2631], ["N", "2i", 0.126, 0.553, 0.3423], ["N", "2i", 0.2231, 0.4107, 0.3337], ["H", "2i", 0.0586, 0.6744, 0.0537], ["H", "2i", 0.1427, 0.3674, 0.025], ["H", "2i", 0.1109, 0.9125, 0.3318], ["H", "2i", 0.1918, 0.8299, 0.8705], ["H", "2i", 0.1959, 0.1166, 0.1851], ["H", "2i", 0.2129, 0.1436, 0.4757], ["H", "2i", 0.3032, 0.5007, 0.526], ["H", "2i", 0.323, 0.0321, 0.8822], ["H", "2i", 0.3101, 0.9625, 0.1461], ["H", "2i", 0.3416, 0.4812, 0.9061], ["H", "2i", 0.3635, 0.0556, 0.6455], ["H", "2i", 0.4163, 0.7369, 0.6679], ["H", "2i", 0.4804, 0.6019, 0.812], ["S", "2i", 0.2196, 0.3371, 0.7389]], "relaxed_in": "r²SCAN+rVV10", "starting_structure": "a measured one from the Crystallography Open Database"}, "values": {"refractive_index_at_long_wavelengths": 1.72, "electronic_permittivity": 2.95, "refractive_index_at_589_nm": 1.75, "refractive_index_at_589_nm_by_polarisation": {"at 46° from c": 1.53, "at 43° from b": 1.83, "at 50° from c": 1.88}, "birefringence_at_long_wavelengths": 0.314, "birefringence_at_589_nm": 0.348, "abbe_number": 26, "onset_of_direct_absorption_at_1_per_μm_eV": 4.5, "onset_above_band_gap_eV": 0.06, "onset_of_direct_absorption_at_10_per_μm_eV": 4.52, "direct_absorption_at_589_nm_per_μm": 0, "efficiency_of_an_ideal_solar_cell_0.5_μm_thick_by_direct_absorption_percent": 0.0}, "ground_state": {"method": "r²SCAN+rVV10", "program": "dft", "energy_above_hull_meV_per_atom": 218, "magnetic_order": "none"}, "notes_on_the_results": {"notes": ["Every transition is moved up by 0.88 eV, which makes the least direct gap 4.50 eV, as in HSE06. The band gap in HSE06 is 4.44 eV, and without phonons nothing is absorbed between the two.", "The transition across r²SCAN+rVV10's least direct gap, at the zone-boundary point k = (0, 0.5, −0.5), is weak: its Kane energy 2|p|²/m is 0.74 eV, as a mean over polarisations. The first transition at that point whose mean Kane energy is 1 eV or more lies 0.84 eV higher. But absorption is strong just above that gap, so the transition across the least direct gap doesn't describe the edge.", "Some polarisation reaches 1 per μm at 4.50 eV, and at 5.13 eV all of them do, a spread of 0.64 eV. The first polarisation lies at 52° from a and the last nearly perpendicular to the bc plane, 36° apart.", "Up to 11 eV, the mean ε₂, smoothed by 0.1 eV, has 6 peaks, of which the lowest in energy and the most prominent are 1.7 at 4.7 eV, 2.3 at 5.4 eV, 2.8 at 6.3 eV and 2.0 at 7.6 eV.", "The remaining notes are on the crystal's structure and ground state.", "Its volume ends 6% smaller than in the measured structure from which it began. The calculation leaves out thermal and zero-point expansion."]}, "run_times": {"this_property": ["HSE06 single point with band energies (65 atoms, 12 k-points, bands at 7 k-points): 54 s on 32 vCPUs (Intel Xeon).", "r²SCAN+rVV10 single point with independent-particle optics (65 atoms, 32 k-points, 265 bands, k·p interpolation between the k-points): 80 s on 16 vCPUs (Intel Xeon).", "r²SCAN+rVV10 single point with independent-particle optics (65 atoms, 32 k-points, 1 k-point for the optics, 98 empty bands): 68 s on 16 vCPUs (Intel Xeon).", "Together these used 68 vCPU-minutes."]}}